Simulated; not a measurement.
{"material": "amorphous SiO₂/largely crystalline HfO₂ with an oxide layer of 75% Tl and 25% Ti", "family": "dipole layers between amorphous silica and largely crystalline hafnia", "design": {"dopant": "Tl", "codopant": "Ti", "share": 25}, "added_cations_1e14_per_cm2": {"Ti": 1.81, "Tl": 5.44}, "method": "Learned potentials made this structure. NEP89 quenched the two films, and PET-MAD relaxed them, and then, with every mass set to 25 u, melted the middle of the stack at 5000 K, held it at 3200 K for 4.5 ps, cooled it to 1400 K in 9 ps and then to 100 K, and relaxed it. r²SCAN at 500 eV (PAW, Γ point, dipole correction) then relaxed it for up to 12 steps, towards 0.12 eV/Å. Atoms tagged 0 stayed where the potentials put them, and those tagged 2 moved as one body. The undoped stacks' and crystalline oxides' values were calculated beforehand in the DFT code, with the same PAW files. A threshold shift is the vacuum step of a blank, which is the same stack with a layer of HfO₂, less this stack's.", "check_against_measurements": "This method missed its check: for six elements, differences between mean shifts were 0.32 V off, where 0.25 was allowed and predicting no change gives 0.44. That supports a large change's direction, and not its size. The other quantities are unchecked. Measured with Ti alone, in other stacks: about +0.25 V for 1 nm of its oxide (Maeng et al., Applied Physics Letters 96, 082905, 2010). No measured shift was compared for Tl.", "limits": "There is no silicon channel, gate metal or fixed charge, and the layer was put at the interface by hand. The potentials have no explicit long-range electrostatics. PET-MAD's energies favour large dipoles more than r²SCAN's do, so it probably exaggerates differences between layers. The slab's free faces can set its gap. The melt's height is fixed by an assumed volume for each oxide, which the added thickness mostly repeats.", "note": "This is one small glass. Its step scatters from glass to glass by 0.6 to 1.2 V, depending on the layer, so only the mean of many is a prediction. A state's shares are as the DFT code divides it among the atoms, and another division would give other shares.", "zero_of_the_shifts": "The blank only adds HfO₂ to HfO₂, which should shift nothing, yet its vacuum step lies 0.26 ± 0.05 V from that of the stack with no layer, for an unknown cause. So the zero of these shifts is unsure by about that much, and those from the blank were mostly more negative than the measured ones.", "threshold_shift_of_all_cells_V": {"mean": -0.962, "standard_error": 0.072, "cells": 125, "mean_from_the_stack_with_no_layer": -0.69}, "r2SCAN": {"vacuum_step_hafnia_less_silica_eV": 0.565, "slab_gap_eV": 2.417, "highest_filled_state_shares": {"O": 0.53, "Si": 0.01, "Hf": 0.02, "Tl": 0.4, "Ti": 0.03}, "lowest_empty_state_shares": {"O": 0.28, "Si": 0.02, "Hf": 0.0, "Tl": 0.66, "Ti": 0.04}, "threshold_shift_V": -2.46, "largest_force_left_eV_per_angstrom": 0.09, "dopants": {"Ti": {"effective_coordination_number": 4.05, "oxygen_bond_angstrom": 1.849, "share_of_its_oxygens_on_Si": 0.6, "share_of_its_oxygens_on_Hf": 0.4}, "Tl": {"effective_coordination_number": 4.75, "oxygen_bond_angstrom": 2.702, "share_of_its_oxygens_on_Si": 0.62, "share_of_its_oxygens_on_Hf": 0.54}}, "Si_O_Si_bridges": 43, "oxygens_on_one_Si": 10, "O_O_bonds": 0}, "structure_from_the_learned_potentials": {"cell_angstrom": [10.5, 10.5, 29.0], "elements": "O O O O Si Si O Si Si Si Si O O Si O O O O Si O O O Si O O O Si Si O Si Si Si Si O O O O Si O O O Si O Si O O O O Si O O O O O O Si Si O Si O O O O O Si O O O O Si O O Hf O O O O O O O O O O O O O O Hf O Hf O Hf O O Hf O O O O O Hf Hf O Hf O O O O O Hf O Hf Hf Hf O Hf O Hf O Hf O O O O O O Hf Hf Hf O Hf O O O Hf Hf Hf O O O O Hf Hf O O Tl O O Tl O Tl Tl Tl Ti Ti Tl O O O", "tags": "111001101011111101001001001001000101011101111011100000110100111010100101112111121122211222112212121121212222222112221212121211122212112121121112111111111111111", "positions_angstrom": [[2.378, 4.081, 14.351], [2.71, 6.419, 13.125], [0.375, 2.51, 15.013], [1.158, 9.436, 7.393], [10.282, 9.322, 8.2], [6.492, 7.334, 12.87], [1.84, 2.038, 12.758], [3.871, 9.848, 6.708], [1.801, 2.566, 14.315], [7.702, 5.45, 6.659], [3.895, 0.152, 9.653], [3.772, 6.952, 10.763], [1.777, 8.379, 11.432], [9.544, 6.691, 12.939], [7.22, 0.861, 13.846], [0.485, 3.549, 11.014], [6.388, 6.367, 6.46], [2.856, 10.206, 13.248], [8.786, 3.986, 9.052], [4.925, 8.612, 6.538], [10.21, 4.789, 9.008], [4.45, 1.598, 9.029], [5.206, 7.167, 7.221], [0.463, 10.422, 12.063], [5.641, 7.363, 8.786], [8.546, 9.056, 5.62], [3.274, 0.011, 14.808], [4.771, 2.083, 7.516], [7.656, 3.997, 5.925], [1.018, 4.751, 9.933], [1.164, 9.407, 5.782], [3.706, 4.853, 8.116], [9.131, 0.048, 6.023], [4.839, 5.044, 9.379], [3.899, 6.18, 7.18], [8.403, 3.509, 10.536], [9.299, 10.493, 7.652], [9.505, 3.696, 11.788], [7.162, 9.63, 15.941], [5.683, 6.202, 13.675], [9.624, 7.906, 7.739], [0.296, 8.996, 11.312], [9.997, 2.581, 17.943], [7.803, 2.375, 14.182], [5.095, 10.02, 10.476], [0.422, 7.996, 5.374], [4.905, 0.019, 14.814], [6.294, 6.95, 11.242], [5.155, 6.521, 10.098], [3.931, 3.467, 7.284], [6.352, 2.299, 7.384], [4.395, 0.877, 6.473], [0.125, 0.099, 5.316], [2.744, 9.601, 5.523], [6.371, 8.898, 13.313], [1.988, 0.536, 12.159], [9.46, 7.758, 6.104], [9.691, 7.965, 11.897], [7.792, 2.586, 6.73], [8.871, 6.288, 5.883], [9.437, 5.251, 12.198], [8.943, 2.697, 12.955], [7.988, 6.898, 13.456], [8.246, 1.367, 5.74], [6.45, 10.051, 14.575], [8.867, 2.793, 7.941], [2.658, 0.545, 10.664], [2.251, 5.004, 8.815], [7.91, 5.144, 8.265], [2.416, 6.921, 11.648], [3.472, 9.816, 8.296], [10.414, 9.348, 9.782], [9.901, 3.761, 16.278], [8.551, 7.633, 18.011], [1.589, 9.464, 23.681], [3.655, 0.499, 17.84], [2.534, 9.562, 15.855], [6.66, 3.533, 13.993], [6.195, 3.8, 18.512], [6.831, 5.966, 23.684], [3.306, 9.456, 19.962], [8.613, 4.478, 17.832], [1.903, 7.714, 21.864], [9.646, 9.469, 23.631], [9.643, 5.973, 23.639], [3.492, 7.703, 18.016], [0.934, 7.901, 18.251], [5.684, 0.716, 23.253], [4.433, 4.224, 21.671], [8.275, 5.97, 22.162], [5.787, 5.978, 19.775], [4.737, 7.743, 19.59], [4.433, 0.717, 21.666], [7.159, 4.218, 21.868], [7.191, 5.954, 18.31], [7.158, 0.718, 21.868], [3.219, 6.035, 19.992], [4.389, 5.976, 23.629], [8.555, 5.928, 20.013], [6.268, 0.993, 18.344], [5.687, 4.218, 23.256], [4.62, 0.642, 19.52], [7.157, 7.718, 21.871], [4.48, 4.332, 19.529], [1.906, 0.716, 21.864], [9.686, 0.718, 21.678], [9.645, 2.468, 23.633], [6.832, 9.468, 23.684], [1.904, 4.22, 21.858], [3.021, 9.466, 22.148], [4.39, 9.469, 23.621], [10.027, 0.972, 19.531], [2.378, 9.471, 17.934], [0.441, 0.716, 23.259], [9.685, 4.22, 21.679], [5.683, 7.717, 23.257], [8.671, 0.508, 17.959], [0.441, 4.217, 23.26], [6.114, 7.748, 18.014], [0.439, 7.715, 23.262], [0.884, 10.473, 18.668], [1.588, 5.963, 23.682], [8.761, 9.385, 19.948], [1.588, 2.47, 23.675], [3.375, 4.534, 17.884], [3.807, 2.468, 19.993], [7.678, 2.403, 18.028], [3.024, 5.968, 22.151], [8.273, 9.468, 22.16], [4.391, 2.469, 23.62], [9.929, 4.049, 19.593], [6.832, 2.468, 23.68], [5.917, 9.461, 19.804], [0.836, 5.113, 16.443], [8.276, 2.468, 22.159], [9.869, 7.539, 19.476], [3.022, 2.469, 22.146], [8.851, 4.891, 14.959], [8.208, 2.383, 15.769], [9.686, 7.715, 21.678], [0.547, 5.657, 19.27], [2.114, 6.11, 17.995], [7.332, 9.462, 18.31], [4.433, 7.716, 21.668], [2.605, 6.685, 15.923], [4.82, 7.677, 15.845], [6.548, 5.567, 16.325], [8.348, 2.496, 19.962], [6.114, 1.702, 11.389], [0.174, 6.773, 14.049], [4.2, 4.321, 12.671], [7.232, 9.241, 9.84], [9.87, 10.238, 15.852], [1.665, 5.85, 14.779], [7.136, 5.255, 14.712], [4.63, 2.888, 16.429], [0.568, 2.556, 20.177], [2.833, 1.568, 15.081], [1.318, 5.956, 10.942]]}, "structure_after_r2SCAN": {"cell_angstrom": [10.5, 10.5, 29.0], "elements": "O O O O Si Si O Si Si Si Si O O Si O O O O Si O O O Si O O O Si Si O Si Si Si Si O O O O Si O O O Si O Si O O O O Si O O O O O O Si Si O Si O O O O O Si O O O O Si O O Hf O O O O O O O O O O O O O O Hf O Hf O Hf O O Hf O O O O O Hf Hf O Hf O O O O O Hf O Hf Hf Hf O Hf O Hf O Hf O O O O O O Hf Hf Hf O Hf O O O Hf Hf Hf O O O O Hf Hf O O Tl O O Tl O Tl Tl Tl Ti Ti Tl O O O", "tags": "111001101011111101001001001001000101011101111011100000110100111010100101112111121122211222112212121121212222222112221212121211122212112121121112111111111111111", "positions_angstrom": [[2.556, 4.014, 14.221], [2.863, 6.366, 13.03], [0.592, 2.376, 14.899], [1.158, 9.436, 7.393], [10.282, 9.322, 8.2], [6.614, 7.205, 12.787], [1.976, 1.997, 12.637], [3.871, 9.848, 6.708], [2.007, 2.491, 14.199], [7.702, 5.45, 6.659], [3.911, 0.143, 9.638], [3.817, 6.928, 10.676], [1.835, 8.341, 11.371], [9.664, 6.607, 12.874], [7.444, 0.737, 13.666], [0.566, 3.476, 10.914], [6.388, 6.367, 6.46], [3.0, 10.149, 13.089], [8.786, 3.986, 9.052], [4.925, 8.612, 6.538], [10.202, 4.804, 9.012], [4.45, 1.598, 9.029], [5.206, 7.167, 7.221], [0.524, 10.365, 12.067], [5.641, 7.363, 8.786], [8.546, 9.056, 5.62], [3.493, -0.064, 14.628], [4.771, 2.083, 7.516], [7.656, 3.997, 5.925], [1.032, 4.743, 9.911], [1.164, 9.407, 5.782], [3.706, 4.853, 8.116], [9.131, 0.048, 6.023], [4.875, 5.003, 9.33], [3.899, 6.18, 7.18], [8.436, 3.465, 10.523], [9.299, 10.493, 7.652], [9.613, 3.626, 11.714], [7.369, 9.533, 15.76], [5.818, 6.042, 13.551], [9.624, 7.906, 7.739], [0.353, 8.952, 11.292], [10.261, 2.477, 17.736], [8.006, 2.245, 14.044], [5.1, 10.019, 10.47], [0.422, 7.996, 5.374], [5.12, -0.059, 14.574], [6.384, 6.836, 11.163], [5.202, 6.467, 10.061], [3.931, 3.467, 7.284], [6.352, 2.299, 7.384], [4.395, 0.877, 6.473], [0.125, 0.099, 5.316], [2.744, 9.601, 5.523], [6.563, 8.795, 13.129], [2.051, 0.482, 12.083], [9.46, 7.758, 6.104], [9.753, 7.899, 11.839], [7.792, 2.586, 6.73], [8.871, 6.288, 5.883], [9.539, 5.189, 12.088], [9.162, 2.574, 12.855], [8.103, 6.775, 13.388], [8.246, 1.367, 5.74], [6.662, 9.947, 14.4], [8.867, 2.793, 7.941], [2.619, 0.499, 10.559], [2.251, 5.004, 8.815], [7.91, 5.144, 8.265], [2.484, 6.888, 11.586], [3.472, 9.816, 8.296], [10.443, 9.344, 9.775], [10.12, 3.679, 16.108], [8.857, 7.509, 17.799], [1.907, 9.349, 23.467], [3.982, 0.377, 17.613], [2.777, 9.464, 15.662], [6.858, 3.386, 13.813], [6.466, 3.671, 18.318], [7.15, 5.851, 23.47], [3.598, 9.358, 19.742], [8.876, 4.372, 17.64], [2.222, 7.599, 21.65], [9.965, 9.354, 23.417], [9.961, 5.858, 23.424], [3.793, 7.594, 17.815], [1.252, 7.81, 18.126], [6.002, 0.601, 23.038], [4.752, 4.108, 21.457], [8.594, 5.854, 21.948], [6.077, 5.862, 19.574], [5.041, 7.634, 19.389], [4.752, 0.601, 21.452], [7.477, 4.103, 21.654], [7.483, 5.854, 18.136], [7.476, 0.602, 21.654], [3.514, 5.929, 19.774], [4.708, 5.861, 23.415], [8.846, 5.816, 19.803], [6.561, 0.876, 18.156], [6.006, 4.103, 23.041], [4.916, 0.532, 19.314], [7.476, 7.603, 21.656], [4.769, 4.213, 19.32], [2.225, 0.601, 21.65], [10.004, 0.603, 21.464], [9.964, 2.352, 23.418], [7.15, 9.353, 23.47], [2.222, 4.105, 21.644], [3.34, 9.35, 21.934], [4.709, 9.354, 23.407], [10.332, 0.861, 19.312], [2.678, 9.377, 17.744], [0.759, 0.601, 23.045], [10.003, 4.105, 21.465], [6.001, 7.602, 23.042], [8.954, 0.398, 17.745], [0.76, 4.102, 23.045], [6.417, 7.635, 17.817], [0.757, 7.6, 23.048], [1.151, 10.424, 18.308], [1.906, 5.848, 23.468], [9.079, 9.272, 19.725], [1.906, 2.355, 23.461], [3.672, 4.438, 17.661], [4.103, 2.353, 19.769], [7.95, 2.283, 17.849], [3.342, 5.853, 21.936], [8.592, 9.353, 21.946], [4.709, 2.354, 23.406], [10.231, 3.926, 19.399], [7.15, 2.352, 23.465], [6.218, 9.35, 19.604], [1.055, 5.021, 16.294], [8.594, 2.352, 21.944], [10.157, 7.42, 19.278], [3.341, 2.354, 21.932], [9.059, 4.772, 14.758], [8.422, 2.274, 15.613], [10.004, 7.6, 21.464], [0.834, 5.545, 19.078], [2.408, 6.009, 17.844], [7.625, 9.351, 18.119], [4.751, 7.601, 21.454], [2.817, 6.615, 15.771], [5.06, 7.596, 15.682], [6.774, 5.429, 16.164], [8.662, 2.375, 19.759], [6.129, 1.732, 11.401], [0.32, 6.718, 13.945], [4.3, 4.288, 12.545], [7.264, 9.239, 9.974], [10.193, 10.167, 15.7], [1.83, 5.786, 14.676], [7.322, 5.106, 14.556], [4.903, 2.762, 16.269], [0.884, 2.434, 19.941], [3.073, 1.496, 14.912], [1.351, 5.926, 10.933]]}, "run_times": ["melt and quench of 2 cells with the learned potential PET-MAD, 64 runs (159 atoms): 1,997 to 5,311 s each on 4 vCPUs (AMD EPYC, Intel Xeon).", "r²SCAN relaxation, 125 runs (159 atoms): 112 to 1,273 s each on 16 vCPUs (AMD EPYC, Intel Xeon).", "HSE06 single point, 4 runs (159 atoms): 459 to 720 s each on 16 vCPUs (AMD EPYC)."]}